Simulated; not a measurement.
{"formula": "CsTl2TmCl6", "space_group": "R3", "property": "relaxed structure and formation energy", "method": {"name": "r²SCAN+rVV10", "program": "Our DFT code, and our DFT code for spin–orbit coupling"}, "notes": ["A learned potential took the relaxation's first steps, and DFT finished it. No distortion of lower symmetry was looked for, except any that an order of spins or orbitals brings, so the crystal may be unstable against one.", "The values with spin–orbit coupling rest on a further run, with no atom moved. All the others leave it out. In our tests on six compounds, our DFT code and VASP differed by 0.01 eV per atom on average in the coupling's effect on the formation energy.", "The hull is built from a list of measured and predicted phases of these elements, in the same method. Most of those were relaxed by a learned potential and then loosely by DFT, which in a few left the potential's cell as it was.", "A label such as Tl1 counts that element's sites, in the structure's order.", "Our list of phases has no other structure of this formula, so none was compared.", "Tm is calculated as trivalent, with its 4f electrons held in the core, so their moment and levels are left out. Its PAW file is pslibrary's, regenerated with an added f projector that was set by agreement with VASP.", "The gap in r²SCAN+rVV10 is usually too narrow, unless a real 4f level lies inside it.", "With spin–orbit coupling a gap in r²SCAN+rVV10 is usually too narrow, so it needn't be nearer the real one than the gap without."], "caution": "Some of these results are doubtful; see the notes after them.", "values": {"formation_energy_eV_per_atom": -2.028, "energy_above_hull_meV_per_atom": 55, "band_gap_eV": 4.62, "gap_is_direct": false, "least_direct_gap_eV": 4.76, "density_g_per_cm3": 4.57, "volume_Å3_per_atom": 33.58, "magnetic_order_without_4f_moments": "none", "formation_energy_with_spin_orbit_eV_per_atom": -1.992, "band_gap_with_spin_orbit_eV": 4.23, "least_direct_gap_with_spin_orbit_eV": 4.33, "dimensions_of_bonding": 3, "is_polar": true, "nearest_neighbours_Å": {"Tm–Cl": 2.58, "Tl–Cl": 3.1, "Cs–Cl": 3.29}, "neighbours": {"Cs": "6 Cl (3 at 3.29 and 3 at 3.47 Å) [CsCl₆ octahedron, angles 76 to 112°]", "Tl1": "6 Cl (3 at 3.10 and 3 at 3.35 Å)", "Tl2": "6 Cl (3 at 3.14 and 3 at 3.21 Å)", "Tm": "6 Cl (3 at 2.58 and 3 at 2.62 Å) [TmCl₆ octahedron, angles 84 to 97°]", "Cl1": "1 Tm at 2.58 Å, 2 Tl at 3.21 and 3.35 Å and 1 Cs at 3.47 Å", "Cl2": "1 Tm at 2.62 Å, 2 Tl at 3.10 and 3.14 Å and 1 Cs at 3.29 Å"}, "lowest_mixture_of_other_formulas": [{"formula": "Cs3Tm2Cl9", "space_group": "R-3c", "share_of_atoms": 0.467, "formation_energy_eV_per_atom": -2.639, "structure_is_by_analogy": true}, {"formula": "Tl3TmCl6", "space_group": "P2_1/c", "share_of_atoms": 0.333, "formation_energy_eV_per_atom": -1.827, "structure_is_from": "OQMD"}, {"formula": "TlCl", "space_group": "Pm-3m", "share_of_atoms": 0.2, "formation_energy_eV_per_atom": -1.214, "structure_is_from": "the Materials Project"}], "energy_above_that_mixture_meV_per_atom": 55}, "structure": {"cell": {"a": 7.98, "c": 18.266}, "sites": [["Cs", "3a", 0, 0, 0], ["Tl", "3a", 0, 0, 0.2242], ["Tl", "3a", 0, 0, 0.7477], ["Tm", "3a", 0, 0, 0.525], ["Cl", "9b", 0.0791, 0.3743, 0.1173], ["Cl", "9b", 0.0925, 0.6903, 0.2828]], "relaxed_in": "r²SCAN+rVV10", "before_relaxation": {"source": "a calculated one from the Alexandria database", "space_group": "R3", "cell": {"a": 7.946, "c": 20.552}, "sites": [["Cs", "3a", 0, 0, 0], ["Tl", "3a", 0, 0, 0.205], ["Tl", "3a", 0, 0, 0.7178], ["Tm", "3a", 0, 0, 0.5138], ["Cl", "9b", 0.0694, 0.3771, 0.1124], ["Cl", "9b", 0.08, 0.6775, 0.2614]]}}, "notes_on_the_results": {"notes": ["The crystal's relaxation moved far from the starting structure.", "Through its 6 Cl, Tl1 shares edges with 3 Tm, and corners with 6 Tl (Tl–Cl–Tl 108 to 135°). Through its 6 Cl, Tl2 shares a face with 1 Tm, and corners with 6 Tl (Tl–Cl–Tl 108 to 135°) and 3 Tm. Through its 6 Cl, Tm shares a face with 1 Tl, edges with 3 Tl, and corners with 3 Tl. That count leaves out Cs.", "The formation energy is relative to bcc Cs, hcp Tl, hcp Tm (with weak ferromagnetic 5d moments in r²SCAN+rVV10; another order or stacking of that metal may lie slightly lower) and Cl₂ molecules.", "Formation energies here have false steps from one lanthanide to the next. The energy above the hull mostly cancels these steps. These calculations overstate the lanthanides' contraction. In our r²SCAN tests against measured cells, insulators' volumes were typically 2% too large with Pr or Nd and 1 to 2% too small with Dy to Tm, against 0.5% too large with Y, La or Lu. Tm's empty 4f level may really lie below the conduction band, and narrow the gap.", "No moments survive from a start with parallel spins.", "The band gap is indirect, from Γ to the zone-boundary point k = (0, 0.5, 1). The least direct gap lies at a point near k = (0.46, −0.45, 1.16). Here k is in the reciprocal axes of the conventional cell.", "The earlier builds can't add it with PAW files that hold 4f electrons in the core. The two runs' gaps are 4.22 eV with the coupling and 4.62 eV without it, and the gap that is given adds that change to the ground state's own."], "on_the_method": {"known_error": "On compounds with a large volume per atom in our tests, it missed measured formation enthalpies by 0.06 eV per atom and volumes by 1.7% on average. Its competing phases and elements may have used any of our builds. Put on one zero, their energies agreed within 0.13 meV per atom in nine of ten, but about one magnetic run in fifty ended in another state."}}, "run_times": {"relaxation_and_ground_state": ["The learned potential PET-OMat, first guess at the structure, which DFT may not use (10 atoms): 20 s on 4 vCPUs (AMD EPYC).", "Our DFT code, r²SCAN+rVV10 single point (10 atoms, 3×3×3 k-mesh, spin-polarised): 7 s on 4 vCPUs (AMD EPYC).", "Our DFT code, r²SCAN+rVV10 relaxation, 2 runs (10 atoms, 3×3×3 k-mesh): 6 s (2 steps) and 14 s (9 steps) on 4 vCPUs (AMD EPYC).", "Our DFT code, r²SCAN+rVV10 relaxation (10 atoms, 5×5×5 k-mesh, 2 steps): 5 s on 16 vCPUs (AMD EPYC).", "Our DFT code, r²SCAN+rVV10 single point with band energies (10 atoms, 3×3×3 k-mesh, bands at 47 k-points): 6 s on 16 vCPUs (AMD EPYC).", "Our DFT code, r²SCAN+rVV10 single point with band energies, 2 runs (10 atoms, 3×3×3 k-mesh): 9 s (bands at 26 k-points) and 11 s (bands at 30 k-points) on 4 vCPUs (AMD EPYC).", "Our DFT code, r²SCAN+rVV10 single point with band energies (10 atoms, 3×3×3 k-mesh, bands at 11 k-points): 34 s on 4 vCPUs (Intel Xeon).", "Our DFT code, r²SCAN+rVV10+SOC single point with band energies (10 atoms, 3×3×3 k-mesh, bands at 11 k-points, with a search for the band edges over many further k-points): 93 s on 4 vCPUs (Intel Xeon).", "Together these used 16 vCPU-minutes."]}}